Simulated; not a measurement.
{"formula": "CuGaSeS", "space_group": "I2_12_12_1", "property": "Bader charges", "method": {"name": "r²SCAN, with Bader's analysis of the density", "program": "our DFT code", "known_error": "In our tests on over 100 crystals, our DFT code's and VASP's mean charges of an element differed by 0.01 e in the median, and by about 0.3 e at most, in perchlorates, where our DFT code's match a calculation with all the electrons."}, "notes": ["A Bader charge is not an oxidation state: in a salt it's usually smaller, and in an alloy it also counts how the atoms share the space.", "Our own script averages the atoms' charges, and gives any maximum of the density on a bond between two like atoms of a non-metal or metalloid to those atoms.", "The remaining notes are on the crystal's structure and ground state.", "r²SCAN puts Cu's and Ag's filled d levels too high, so such a compound's gap is typically 0.6 to 1.1 eV too narrow, and can close."], "structure": {"cell": {"a": 5.437, "b": 5.476, "c": 10.821}, "sites": [["Cu", "4c", 0, 0.25, 0.11], ["Ga", "4c", 0, 0.25, 0.6216], ["Se", "4a", 0.7593, 0, 0.25], ["S", "4b", 0.25, 0.9949, 0]], "relaxed_in": "r²SCAN", "starting_structure": "a calculated one from the Materials Project"}, "values": {"mean_charges_e": {"Cu": 0.48, "Ga": 1.18, "Se": -0.75, "S": -0.91}, "mean_basin_volumes_Å3": {"Cu": 14.4, "Ga": 13.6, "Se": 27.9, "S": 24.6}}, "ground_state": {"method": "r²SCAN", "program": "our DFT code", "energy_above_hull_meV_per_atom": 8, "magnetic_order": "none"}, "run_times": {"this_property": ["Our DFT code, r²SCAN single point with Bader charges (8 atoms, 245 k-points): 21 s on 4 vCPUs (AMD EPYC)."]}}